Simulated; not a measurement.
{"material": "amorphous Zr₅₁Al₃₇La₁₂ oxide", "family": "amorphous high-κ oxides", "design": {"base": "Zr", "second": "La", "second_percent": 12, "third": "Al", "third_percent": 37, "fourth": null, "fourth_percent": 0, "nitrogen": 0}, "nominal_atomic_percent": {"Al": 13.43, "La": 4.36, "O": 63.7, "Zr": 18.51}, "method": "The learned potential PET-MAD-S 1.6 cooled 6 melts of about 101 atoms (starting temperature 3700 to 4300 K) at 82 to 94 K/ps, with its pressure corrected to DFT's, to 45% of their starting temperature, and then to 300 K in a few ps. r²SCAN+rVV10 then relaxed each glass's atoms and volume at 0 K. Springs kept the hot anions from pairing. So fast a quench leaves more disorder than a real glass has, and the composition may really crystallise or unmix. VASP then calculated the cells in r²SCAN+rVV10 at one k-point, without spin. A learned potential proposes how the ions follow a strain or a field, and directions in which it slides are pinned. That can leave one cell's modulus a fifth too high. The moduli are Voigt's averages, an upper bound. Neighbours are counted within 1.32 times the cation's usual distance to its three nearest anions, and their means are over the cations. The mean bond length averages each kind of bond's median. The formation energy is from the elements' crystals and molecules, with no correction. The electrons' responses are plain r²SCAN's. The spectrum is of independent electrons on a finer mesh, with the empty bands raised by HSE06's shift. Tauc's line is fitted where α is 30,000 to 200,000 per cm, and no gap is given where it ends well below the cells' lowest transitions. The index is at 633 nm, from ε∞ in a finite field, with that spectrum's dispersion.", "check_against_measurements": {"summary": "Against measurements on dense films and bulk glasses of oxides and oxynitrides, this method's mean error, and its root-mean-square error in a change, were: density 1% low and 5% (45 cases); Young's modulus 18% low and 21% (29 cases); index 1% high and 3% (34 cases); dielectric constant κ 3% low and 37% (76 cases); Tauc gap 13% low and 23% (31 cases, and 1 with no value). Over amorphous materials of all sorts, they were 1% high and 2% for 50 bond lengths, and 1% high and 13% for 53 coordination numbers. No formation energy or thermal conductivity was compared.", "properties": {"density": {"bar": "met", "least_change_taken_as_resolved": "12%"}, "Young's modulus": {"bar": "missed, with an error in a change of 21% (23% among films), against a bar of 11% and 64% for predicting no change", "least_change_taken_as_resolved": "26%"}, "refractive index": {"bar": "missed, with an error in a change of 4.1% among films, against a bar of 3.5% and 19% for predicting no change", "least_change_taken_as_resolved": "7%"}, "dielectric constant κ": {"bar": "missed, with an error in a change of 37% (45% among films), against a bar of 15% and 90% for predicting no change", "least_change_taken_as_resolved": "57%"}, "Tauc gap": {"bar": "missed, with an error in a change of 23%, against a bar of 9% and 39% for predicting no change", "least_change_taken_as_resolved": "26%"}, "mean bond length": {"bar": "missed, with an error in a change of 2.7% among films, against a bar of 2% and 22% for predicting no change", "least_change_taken_as_resolved": "4%"}, "mean coordination number": {"bar": "missed, with an error in a change of 13% (15% among films), against a bar of 10% and 69% for predicting no change", "least_change_taken_as_resolved": "17%"}}}, "known_limit": "In the comparison with measurements, five of nine films with much La or Zr had a calculated κ of 1.6 to 1.8 times the measured one, though two of LaLuO₃ had a third too little. So a rise in κ that comes from adding either may not be real.", "density_g_per_cm3": {"mean": 4.84, "standard_error": 0.057, "cells": 6}, "youngs_modulus_gpa": {"mean": 126.709, "standard_error": 3.199, "cells": 6}, "refractive_index": {"mean": 1.986, "standard_error": 0.009, "cells": 4}, "static_dielectric_constant": {"mean": 17.765, "standard_error": 0.879, "cells": 4}, "tauc_gap_ev": {"mean": 5.369, "standard_error": 0.039, "cells": 4}, "mean_coordination": {"mean": 5.818, "standard_error": 0.06, "cells": 6}, "mean_bond_length_angstrom": {"mean": 2.095, "standard_error": 0.006, "cells": 6}, "formation_energy_ev_per_atom": {"mean": -3.523, "standard_error": 0.007, "cells": 6}, "neighbours": {"Al": {"O": {"number": 4.512, "median_distance_angstrom": 1.79}}, "La": {"O": {"number": 7.923, "median_distance_angstrom": 2.548}}, "O": {"Al": {"number": 0.959, "median_distance_angstrom": 1.79}, "La": {"number": 0.534, "median_distance_angstrom": 2.548}, "Zr": {"number": 1.824, "median_distance_angstrom": 2.122}}, "Zr": {"O": {"number": 6.286, "median_distance_angstrom": 2.122}}}, "spectrum": {"note": "Near and below the gap it includes the defect states that so fast a quench leaves.", "photon_energy_ev": [4.4, 4.9, 5.4, 5.9, 6.4, 6.9, 7.4, 7.9, 8.4], "epsilon_2": [0.0, 0.0, 0.036, 0.433, 1.477, 2.867, 3.823, 4.272, 4.449]}, "notes_on_the_results": {"remarks": ["HSE06's highest filled and lowest empty levels at Γ, which may be a defect's, lie 5.13, 5.24, 5.56, 5.32 eV apart in the cells. It puts the six levels on each side of the gap 1.15 eV further apart, on average, than r²SCAN does.", "Tauc's line is fitted to the cells' mean r²SCAN spectrum of independent electrons, raised by that much, where α is 30,000 to 200,000 cm⁻¹. α first reaches 10,000 cm⁻¹ at 5.55 eV and 100,000 cm⁻¹ at 6.15 eV.", "The cells' own indices are 1.974, 2.003, 1.967, 2.001, and those cells' mean density is 4.780 g/cm³."]}, "run_times": ["melt and quench on the learned potential PET-MAD-S 1.6, 6 runs (99 to 102 atoms): 3,077 to 3,475 s each on 4 vCPUs (Intel Xeon).", "r²SCAN+rVV10 relaxation in VASP, 6 runs (99 to 102 atoms): 265 to 710 s each on 16 vCPUs (AMD EPYC, Intel Xeon).", "r²SCAN response to a field in VASP, 4 runs (99 to 102 atoms): 1,355 to 2,646 s each on 16 vCPUs (Intel Xeon).", "r²SCAN+rVV10 force constants in VASP, 4 runs (99 to 102 atoms): 548 to 810 s each on 16 vCPUs (AMD EPYC, Intel Xeon).", "r²SCAN+rVV10 elastic constants in VASP, 6 runs (99 to 102 atoms): 751 to 1,518 s each on 16 vCPUs (AMD EPYC, Intel Xeon).", "HSE06 levels in VASP, 4 runs (99 to 102 atoms): 169 to 345 s each on 16 vCPUs (AMD EPYC, Intel Xeon).", "r²SCAN optical spectrum in VASP, 4 runs (99 to 102 atoms): 605 to 1,098 s each on 16 vCPUs (AMD EPYC, Intel Xeon)."]}